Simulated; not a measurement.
{"formula": "HfTa4B6", "space_group": "Cmmm", "property": "plasma frequency and Fermi velocity", "method": {"name": "r²SCAN", "program": "The DFT code and BoltzTraP2 26.3.1", "known_error": "In our tests on 28 metals, its plasma frequencies missed the measured ones by 13% in the median and were mostly too high, most of all in the magnets Fe and FeSn, at 1.7 and 2.6 times the measured."}, "notes": ["BoltzTraP2 interpolated the bands from 2256 irreducible k-points. The sums over the Fermi surface are at 300 K, without spin–orbit coupling. The plasma frequency is Drude's, unscreened. All electrons are taken to have one mean free path λ, which isn't calculated. Correlations that make electrons heavier are left out."], "structure": {"cell": {"a": 3.153, "b": 22.791, "c": 3.32}, "sites": [["Hf", "2a", 0, 0, 0], ["Ta", "4i", 0, 0.3845, 0], ["Ta", "4j", 0, 0.1947, 0.5], ["B", "4i", 0, 0.2728, 0], ["B", "4j", 0, 0.0832, 0.5], ["B", "4j", 0, 0.4596, 0.5]], "relaxed_in": "r²SCAN", "starting_structure": "a calculated one, made by putting other elements into a structure from the Materials Project or the Crystallography Open Database and relaxing it with the learned potential PET-OMat"}, "values": {"plasma_frequency_eV": 4.25, "rms_fermi_velocity_1e5_m_per_s": 7.14, "resistivity_times_mean_free_path_1e-16_ohm_m2": 20.3, "lowest_plasma_frequency_eV": 4.03, "highest_plasma_frequency_eV": 4.63, "resistivity_times_mean_free_path_along_best_axis_1e-16_ohm_m2": 16.9, "resistivity_times_mean_free_path_along_worst_axis_1e-16_ohm_m2": 23.0}, "ground_state": {"method": "r²SCAN", "program": "dft", "energy_above_hull_meV_per_atom": 12, "magnetic_order": "none"}, "notes_on_the_results": {"notes": ["The plasma frequency is 4.63 eV along a, 4.05 along c and 4.03 along b, with a root mean square of 4.25. On their own k-mesh, these sums have 0.15 states per eV and atom at the Fermi level.", "The resistivity times λ is 16.9 × 10⁻¹⁶ Ω m² along a, 22.1 along c and 23.0 along b, with a harmonic mean of 20.3."]}, "run_times": {"this_property": ["r²SCAN single point with band energies, 8 runs (11 atoms, 560 k-points): from 10 s (bands at 128 k-points) to 17 s (bands at 1,128 k-points) on 16 vCPUs (AMD EPYC), summing to 1.8 min.", "BoltzTraP2, band interpolation and Boltzmann transport, 4 runs (11 atoms, 5 bands): from 6 s (385 irreducible k-points) to 26 s (2,256 irreducible k-points) on 4 vCPUs (AMD EPYC), summing to 48 s.", "Together these used 32 vCPU-minutes."]}}